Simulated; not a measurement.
{"material": "AlP₀.₈₇₅Sb₀.₁₂₅/MgS₀.₈₇₅Te₀.₁₂₅ on GaAs(110)", "family": "junctions between semiconductors of different families", "design": {"substrate": "GaAs", "face": "110", "first": "AlP0.875Sb0.125", "second": "MgS0.875Te0.125"}, "junction": "AlP₀.₈₇₅Sb₀.₁₂₅/MgS₀.₈₇₅Te₀.₁₂₅ on GaAs(110)", "substrate": "GaAs", "face": "110", "method": "VASP. Each layer is strained to the substrate's lattice and relaxed in r²SCAN+rVV10. Its band edges are HSE06's, plus the shift that spin–orbit coupling gives the valence edge in r²SCAN. A superlattice of the two, relaxed in r²SCAN, lines them up. An alloy's conduction edge is the centre of its lowest unfolded valley. Its valence edge comes from the centre of its cell's three top levels, split again by the standard three-band formula, with its parents' calculated splitting under this strain and the cell's own strength of spin–orbit coupling.", "check_against_measurements": {"summary": "Against 14 measured junctions between families, the barrier for holes missed by 0.38 eV on average and by up to 0.75. Ten have germanium or its tin alloy as one side, six of them from one laboratory, and all ten steps came out too large in size. Only two join a III–V to a II–VI, and both came out about 0.2 eV too small. The other two, with silicon and copper chloride, came out 0.6 eV too small, and silicon-rich layers were left out of these rules after that was seen. Ten were measured on (001), where the offset depends on the interface's make-up, and all were calculated on (110). Barriers for electrons missed by 0.34 on average, their changes were no better than predicting none, and the gaps weren't scored.", "properties": {"barrier for holes": {"bar": "missed, with values 0.38 eV off on average against a bar of 0.34, though its error in a change is 0.17 where predicting no change has 0.49", "least_change_taken_as_resolved": "0.65 eV"}}, "failed": {"barrier for electrons": "an error in a change of 0.34 eV, against a bar of 0.17 and 0.33 for predicting no change"}}, "limits": "The atoms are at rest and the interfaces abrupt. Each layer is taken as coherent and uniform, whether or not it could be grown so. This method's gaps are mostly too small, by up to about 0.3 eV in cubic III–V compounds, 0.5 in cubic II–VI ones and 0.9 in ZnO, so it can close a narrow gap that is really open. Real interfaces between families mix and dope each other, which is left out. Against the centre of the top levels in cells of 256 atoms, in r²SCAN without spin–orbit coupling, an alloy's valence edge was mostly within 0.04 eV, but up to 0.12 too low in alloys of very unlike anions, whose highest, partly localised level lay up to 0.18 above it. The small cell also mixes the valleys, so the conduction edge can lie 0.3 eV above the cell's lowest level, and is then uncertain by about 0.1.", "definition": "A barrier is the step in energy that a carrier meets in passing from the first layer into the second, as the mean of the superlattice's two interfaces. For electrons it is the second layer's conduction edge less the first's, and for holes the first layer's valence edge less the second's.", "barriers_eV": {"HSE06": {"electrons": 0.411, "holes": 1.42}, "HSE06 with spin–orbit coupling": {"electrons": 0.411, "holes": 1.346}}, "alignment_as_calculated": "of type I, with both carriers in the first layer, though its smaller barrier is near enough to zero for the method's error to change the type", "first_layer": {"material": "AlP0.875Sb0.125", "cell": "one special quasirandom structure of 32 atoms", "unstrained_a_by_Vegards_law_A": 5.551, "mean_strain_in_plane_percent": 1.8, "strain_along_growth_axis_percent": -1.08, "mean_tensile_stress_in_plane_GPa": 3.3, "mean_bond_lengths_A": {"Al–P": 2.402, "Al–Sb": 2.595}, "band_gap_eV": {"HSE06": 1.733, "HSE06 with spin–orbit coupling": 1.683}, "HSE06_valleys_above_conduction_edge_eV": {"X": [0.02, 0.0, 0.04], "Δ": [0.15, 0.16, 0.17], "L": [0.93, 0.88, 1.19, 1.15], "Γ": [1.31]}, "splitting_of_top_two_valence_bands_from_its_parents_under_this_strain_eV": 0.166, "small_cells_own_highest_level_above_the_valence_edge_eV": 0.095, "structure_before_relaxing": {"cell_A": [[7.992, 0.0, 0.0], [0.0, 11.302, 0.0], [0.0, 0.0, 7.767]], "symbols": ["Al", "P", "Al", "P", "Al", "P", "Al", "P", "Al", "P", "Al", "P", "Al", "P", "Al", "P", "Al", "P", "Al", "P", "Al", "Sb", "Al", "P", "Al", "P", "Al", "P", "Al", "P", "Al", "Sb"], "positions_A": [[0.0, 0.0, 0.971], [0.0, 1.413, 2.912], [1.998, 2.826, 2.912], [1.998, 4.238, 0.971], [0.0, 0.0, 4.854], [0.0, 1.413, 6.796], [1.998, 2.826, 6.796], [1.998, 4.238, 4.854], [0.0, 5.651, 0.971], [0.0, 7.064, 2.912], [1.998, 8.476, 2.912], [1.998, 9.889, 0.971], [0.0, 5.651, 4.854], [0.0, 7.064, 6.796], [1.998, 8.476, 6.796], [1.998, 9.889, 4.854], [3.996, 0.0, 0.971], [3.996, 1.413, 2.912], [5.994, 2.826, 2.912], [5.994, 4.238, 0.971], [3.996, 0.0, 4.854], [3.996, 1.413, 6.796], [5.994, 2.826, 6.796], [5.994, 4.238, 4.854], [3.996, 5.651, 0.971], [3.996, 7.064, 2.912], [5.994, 8.476, 2.912], [5.994, 9.889, 0.971], [3.996, 5.651, 4.854], [3.996, 7.064, 6.796], [5.994, 8.476, 6.796], [5.994, 9.889, 4.854]]}, "structure_after_relaxing": {"cell_A": [[7.992, 0.0, 0.0], [0.0, 11.302, 0.0], [0.0, 0.0, 7.765]], "symbols": ["Al", "P", "Al", "P", "Al", "P", "Al", "P", "Al", "P", "Al", "P", "Al", "P", "Al", "P", "Al", "P", "Al", "P", "Al", "Sb", "Al", "P", "Al", "P", "Al", "P", "Al", "P", "Al", "Sb"], "positions_A": [[0.01, -0.011, 0.982], [0.024, 1.463, 2.887], [1.992, 2.85, 2.887], [1.977, 4.293, 0.998], [0.133, 0.114, 4.852], [0.029, 1.464, 6.825], [1.871, 2.968, 6.814], [1.977, 4.288, 4.826], [0.02, 5.641, 0.992], [0.024, 7.036, 2.892], [1.973, 8.432, 2.903], [1.976, 9.86, 0.992], [0.002, 5.667, 4.832], [0.023, 7.035, 6.816], [1.996, 8.458, 6.804], [1.957, 9.854, 4.832], [3.998, -0.136, 1.098], [3.972, 1.463, 2.87], [6.002, 2.824, 2.911], [6.017, 4.285, 0.995], [3.839, -0.012, 4.703], [3.984, 1.46, 6.815], [6.135, 2.938, 6.792], [6.018, 4.288, 4.826], [3.976, 5.615, 0.973], [3.971, 7.033, 2.893], [6.012, 8.313, 2.792], [6.022, 9.853, 0.998], [3.996, 5.641, 4.854], [3.971, 7.033, 6.817], [5.992, 8.341, 6.93], [6.013, 9.877, 4.843]]}}, "second_layer": {"material": "MgS0.875Te0.125", "cell": "one special quasirandom structure of 32 atoms", "unstrained_a_by_Vegards_law_A": 5.748, "mean_strain_in_plane_percent": -1.69, "strain_along_growth_axis_percent": 1.57, "mean_tensile_stress_in_plane_GPa": -1.4, "mean_bond_lengths_A": {"Mg–S": 2.448, "Mg–Te": 2.691}, "band_gap_eV": {"HSE06": 3.565, "HSE06 with spin–orbit coupling": 3.44}, "HSE06_valleys_above_conduction_edge_eV": {"Γ": [0.0], "X": [0.3, 0.3, 0.23], "Δ": [0.49, 0.5, 0.44], "L": [1.71, 1.69, 1.54, 1.52]}, "splitting_of_top_two_valence_bands_from_its_parents_under_this_strain_eV": 0.119, "small_cells_own_highest_level_above_the_valence_edge_eV": 0.092, "structure_before_relaxing": {"cell_A": [[7.992, 0.0, 0.0], [0.0, 11.302, 0.0], [0.0, 0.0, 8.212]], "symbols": ["Mg", "S", "Mg", "S", "Mg", "S", "Mg", "S", "Mg", "S", "Mg", "S", "Mg", "S", "Mg", "S", "Mg", "S", "Mg", "S", "Mg", "Te", "Mg", "S", "Mg", "S", "Mg", "S", "Mg", "S", "Mg", "Te"], "positions_A": [[0.0, 0.0, 1.027], [0.0, 1.413, 3.08], [1.998, 2.826, 3.08], [1.998, 4.238, 1.027], [0.0, 0.0, 5.133], [0.0, 1.413, 7.186], [1.998, 2.826, 7.186], [1.998, 4.238, 5.133], [0.0, 5.651, 1.027], [0.0, 7.064, 3.08], [1.998, 8.476, 3.08], [1.998, 9.889, 1.027], [0.0, 5.651, 5.133], [0.0, 7.064, 7.186], [1.998, 8.476, 7.186], [1.998, 9.889, 5.133], [3.996, 0.0, 1.027], [3.996, 1.413, 3.08], [5.994, 2.826, 3.08], [5.994, 4.238, 1.027], [3.996, 0.0, 5.133], [3.996, 1.413, 7.186], [5.994, 2.826, 7.186], [5.994, 4.238, 5.133], [3.996, 5.651, 1.027], [3.996, 7.064, 3.08], [5.994, 8.476, 3.08], [5.994, 9.889, 1.027], [3.996, 5.651, 5.133], [3.996, 7.064, 7.186], [5.994, 8.476, 7.186], [5.994, 9.889, 5.133]]}, "structure_after_relaxing": {"cell_A": [[7.992, 0.0, 0.0], [0.0, 11.302, 0.0], [0.0, 0.0, 8.256]], "symbols": ["Mg", "S", "Mg", "S", "Mg", "S", "Mg", "S", "Mg", "S", "Mg", "S", "Mg", "S", "Mg", "S", "Mg", "S", "Mg", "S", "Mg", "Te", "Mg", "S", "Mg", "S", "Mg", "S", "Mg", "S", "Mg", "Te"], "positions_A": [[0.002, 0.026, 1.034], [0.025, 1.451, 3.064], [1.993, 2.904, 3.091], [1.987, 4.255, 1.063], [0.16, 0.172, 5.157], [0.017, 1.445, 7.253], [1.837, 3.037, 7.228], [1.97, 4.287, 5.131], [0.04, 5.662, 1.048], [0.035, 6.983, 3.069], [1.973, 8.442, 3.088], [1.956, 9.821, 1.06], [-0.002, 5.728, 5.154], [0.041, 6.998, 7.259], [1.998, 8.499, 7.227], [1.95, 9.809, 5.129], [3.993, -0.142, 1.205], [3.969, 1.464, 3.053], [5.997, 2.854, 3.097], [6.032, 4.273, 1.069], [3.824, 0.021, 4.985], [3.985, 1.434, 7.263], [6.161, 3.021, 7.222], [6.019, 4.285, 5.123], [3.99, 5.62, 1.03], [3.947, 6.978, 3.065], [5.996, 8.277, 2.925], [6.031, 9.823, 1.059], [3.996, 5.677, 5.161], [3.954, 6.991, 7.254], [5.991, 8.33, 7.395], [6.03, 9.803, 5.136]]}}, "superlattice_before_relaxing": {"cell_A": [[7.992, 0.0, 0.0], [0.0, 11.302, 0.0], [0.0, 0.0, 32.043]], "symbols": ["Al", "P", "Al", "P", "Al", "P", "Al", "P", "Al", "P", "Al", "P", "Al", "P", "Al", "P", "Al", "P", "Al", "P", "Al", "Sb", "Al", "P", "Al", "P", "Al", "P", "Al", "P", "Al", "Sb", "Al", "P", "Al", "P", "Al", "P", "Al", "P", "Al", "P", "Al", "P", "Al", "P", "Al", "P", "Al", "P", "Al", "P", "Al", "Sb", "Al", "P", "Al", "P", "Al", "P", "Al", "P", "Al", "Sb", "Mg", "S", "Mg", "S", "Mg", "S", "Mg", "S", "Mg", "S", "Mg", "S", "Mg", "S", "Mg", "S", "Mg", "S", "Mg", "S", "Mg", "Te", "Mg", "S", "Mg", "S", "Mg", "S", "Mg", "S", "Mg", "Te", "Mg", "S", "Mg", "S", "Mg", "S", "Mg", "S", "Mg", "S", "Mg", "S", "Mg", "S", "Mg", "S", "Mg", "S", "Mg", "S", "Mg", "Te", "Mg", "S", "Mg", "S", "Mg", "S", "Mg", "S", "Mg", "Te"], "positions_A": [[0.01, 11.291, 0.982], [0.024, 1.463, 2.887], [1.992, 2.85, 2.887], [1.977, 4.293, 0.998], [0.133, 0.114, 4.852], [0.029, 1.464, 6.825], [1.871, 2.968, 6.814], [1.977, 4.288, 4.826], [0.02, 5.641, 0.992], [0.024, 7.036, 2.892], [1.973, 8.432, 2.903], [1.976, 9.86, 0.992], [0.002, 5.667, 4.832], [0.023, 7.035, 6.816], [1.996, 8.458, 6.804], [1.957, 9.854, 4.832], [3.998, 11.166, 1.098], [3.972, 1.463, 2.87], [6.002, 2.824, 2.911], [6.017, 4.285, 0.995], [3.839, 11.29, 4.703], [3.984, 1.46, 6.815], [6.135, 2.938, 6.792], [6.018, 4.288, 4.826], [3.976, 5.615, 0.973], [3.971, 7.033, 2.893], [6.012, 8.313, 2.792], [6.022, 9.853, 0.998], [3.996, 5.641, 4.854], [3.971, 7.033, 6.817], [5.992, 8.341, 6.93], [6.013, 9.877, 4.843], [0.01, 11.291, 8.747], [0.024, 1.463, 10.653], [1.992, 2.85, 10.653], [1.977, 4.293, 8.763], [0.133, 0.114, 12.617], [0.029, 1.464, 14.59], [1.871, 2.968, 14.579], [1.977, 4.288, 12.592], [0.02, 5.641, 8.757], [0.024, 7.036, 10.657], [1.973, 8.432, 10.669], [1.976, 9.86, 8.757], [0.002, 5.667, 12.598], [0.023, 7.035, 14.581], [1.996, 8.458, 14.57], [1.957, 9.854, 12.597], [3.998, 11.166, 8.863], [3.972, 1.463, 10.635], [6.002, 2.824, 10.676], [6.017, 4.285, 8.76], [3.839, 11.29, 12.468], [3.984, 1.46, 14.581], [6.135, 2.938, 14.558], [6.018, 4.288, 12.592], [3.976, 5.615, 8.738], [3.971, 7.033, 10.659], [6.012, 8.313, 10.558], [6.022, 9.853, 8.764], [3.996, 5.641, 12.619], [3.971, 7.033, 14.582], [5.992, 8.341, 14.695], [6.013, 9.877, 12.608], [0.002, 0.026, 16.565], [0.025, 1.451, 18.595], [1.993, 2.904, 18.622], [1.987, 4.255, 16.593], [0.16, 0.172, 20.688], [0.017, 1.445, 22.784], [1.837, 3.037, 22.758], [1.97, 4.287, 20.661], [0.04, 5.662, 16.578], [0.035, 6.983, 18.6], [1.973, 8.442, 18.619], [1.956, 9.821, 16.59], [7.99, 5.728, 20.685], [0.041, 6.998, 22.79], [1.998, 8.499, 22.757], [1.95, 9.809, 20.66], [3.993, 11.16, 16.736], [3.969, 1.464, 18.584], [5.997, 2.854, 18.627], [6.032, 4.273, 16.599], [3.824, 0.021, 20.516], [3.985, 1.434, 22.794], [6.161, 3.021, 22.752], [6.019, 4.285, 20.654], [3.99, 5.62, 16.56], [3.947, 6.978, 18.596], [5.996, 8.277, 18.456], [6.031, 9.823, 16.59], [3.996, 5.677, 20.692], [3.954, 6.991, 22.785], [5.991, 8.33, 22.926], [6.03, 9.803, 20.667], [0.002, 0.026, 24.821], [0.025, 1.451, 26.851], [1.993, 2.904, 26.878], [1.987, 4.255, 24.849], [0.16, 0.172, 28.944], [0.017, 1.445, 31.04], [1.837, 3.037, 31.014], [1.97, 4.287, 28.917], [0.04, 5.662, 24.835], [0.035, 6.983, 26.856], [1.973, 8.442, 26.875], [1.956, 9.821, 24.846], [7.99, 5.728, 28.941], [0.041, 6.998, 31.046], [1.998, 8.499, 31.014], [1.95, 9.809, 28.916], [3.993, 11.16, 24.992], [3.969, 1.464, 26.84], [5.997, 2.854, 26.884], [6.032, 4.273, 24.855], [3.824, 0.021, 28.772], [3.985, 1.434, 31.05], [6.161, 3.021, 31.008], [6.019, 4.285, 28.91], [3.99, 5.62, 24.817], [3.947, 6.978, 26.852], [5.996, 8.277, 26.712], [6.031, 9.823, 24.846], [3.996, 5.677, 28.948], [3.954, 6.991, 31.041], [5.991, 8.33, 31.182], [6.03, 9.803, 28.923]]}, "superlattice_after_relaxing": {"cell_A": [[7.992, 0.0, 0.0], [0.0, 11.302, 0.0], [0.0, 0.0, 32.043]], "symbols": ["Al", "P", "Al", "P", "Al", "P", "Al", "P", "Al", "P", "Al", "P", "Al", "P", "Al", "P", "Al", "P", "Al", "P", "Al", "Sb", "Al", "P", "Al", "P", "Al", "P", "Al", "P", "Al", "Sb", "Al", "P", "Al", "P", "Al", "P", "Al", "P", "Al", "P", "Al", "P", "Al", "P", "Al", "P", "Al", "P", "Al", "P", "Al", "Sb", "Al", "P", "Al", "P", "Al", "P", "Al", "P", "Al", "Sb", "Mg", "S", "Mg", "S", "Mg", "S", "Mg", "S", "Mg", "S", "Mg", "S", "Mg", "S", "Mg", "S", "Mg", "S", "Mg", "S", "Mg", "Te", "Mg", "S", "Mg", "S", "Mg", "S", "Mg", "S", "Mg", "Te", "Mg", "S", "Mg", "S", "Mg", "S", "Mg", "S", "Mg", "S", "Mg", "S", "Mg", "S", "Mg", "S", "Mg", "S", "Mg", "S", "Mg", "Te", "Mg", "S", "Mg", "S", "Mg", "S", "Mg", "S", "Mg", "Te"], "positions_A": [[0.006, 11.358, 1.044], [0.019, 1.611, 2.88], [1.989, 2.995, 2.906], [1.982, 4.394, 1.015], [0.13, 0.257, 4.849], [0.03, 1.61, 6.822], [1.873, 3.115, 6.827], [1.976, 4.437, 4.842], [0.021, 5.69, 1.053], [0.021, 7.19, 2.869], [1.973, 8.59, 2.912], [1.979, 10.003, 1.015], [-0.0, 5.819, 4.825], [0.023, 7.181, 6.813], [1.996, 8.605, 6.821], [1.956, 9.998, 4.85], [3.99, 11.27, 1.131], [3.971, 1.614, 2.849], [6.0, 2.974, 2.93], [6.004, 4.41, 1.029], [3.838, 11.432, 4.69], [3.984, 1.602, 6.811], [6.135, 3.084, 6.808], [6.018, 4.435, 4.846], [3.969, 5.675, 1.034], [3.969, 7.188, 2.875], [6.008, 8.48, 2.787], [6.011, 10.014, 0.995], [3.997, 5.79, 4.848], [3.971, 7.179, 6.815], [5.992, 8.487, 6.949], [6.011, 10.016, 4.859], [0.011, 11.437, 8.747], [0.026, 1.608, 10.647], [1.996, 2.991, 10.666], [1.979, 4.438, 8.778], [0.14, 0.272, 12.617], [0.039, 1.607, 14.575], [1.892, 3.034, 14.542], [1.99, 4.43, 12.612], [0.021, 5.787, 8.755], [0.027, 7.179, 10.655], [1.977, 8.578, 10.689], [1.977, 10.005, 8.775], [0.008, 5.802, 12.59], [0.032, 7.154, 14.545], [1.999, 8.512, 14.52], [1.962, 10.007, 12.626], [3.999, 11.312, 8.871], [3.974, 1.603, 10.651], [6.002, 2.966, 10.692], [6.017, 4.43, 8.777], [3.84, 11.453, 12.506], [3.988, 1.539, 14.675], [6.128, 2.992, 14.516], [6.016, 4.429, 12.617], [3.978, 5.763, 8.737], [3.975, 7.181, 10.654], [6.017, 8.465, 10.591], [6.024, 9.998, 8.788], [4.0, 5.791, 12.611], [3.971, 7.153, 14.564], [5.999, 8.392, 14.648], [6.016, 10.04, 12.65], [0.011, -0.034, 16.527], [0.027, 1.308, 18.614], [1.987, 2.755, 18.584], [1.965, 4.174, 16.563], [0.159, 0.031, 20.704], [0.018, 1.305, 22.797], [1.848, 2.889, 22.745], [1.971, 4.128, 20.639], [0.021, 5.62, 16.519], [0.042, 6.83, 18.614], [1.976, 8.284, 18.599], [1.962, 9.698, 16.553], [7.993, 5.562, 20.68], [0.042, 6.844, 22.782], [2.002, 8.34, 22.745], [1.948, 9.66, 20.64], [4.006, 11.075, 16.718], [3.974, 1.333, 18.615], [6.011, 2.716, 18.604], [6.033, 4.163, 16.551], [3.828, -0.138, 20.517], [3.985, 1.277, 22.792], [6.149, 2.868, 22.737], [6.019, 4.134, 20.637], [3.98, 5.565, 16.508], [3.948, 6.824, 18.615], [6.001, 8.103, 18.449], [6.045, 9.678, 16.588], [3.993, 5.516, 20.698], [3.955, 6.838, 22.784], [5.991, 8.176, 22.904], [6.036, 9.654, 20.644], [0.011, -0.122, 24.834], [0.022, 1.296, 26.875], [1.981, 2.75, 26.858], [1.971, 4.107, 24.836], [0.148, 0.012, 28.973], [0.013, 1.322, 31.086], [1.832, 2.976, 31.03], [1.959, 4.156, 28.886], [0.024, 5.514, 24.833], [0.035, 6.836, 26.851], [1.971, 8.291, 26.852], [1.963, 9.673, 24.83], [7.984, 5.593, 28.944], [0.032, 6.893, 31.087], [2.0, 8.444, 31.059], [1.942, 9.655, 28.89], [3.998, 11.011, 24.99], [3.975, 1.326, 26.827], [6.01, 2.719, 26.872], [6.018, 4.128, 24.839], [3.828, -0.164, 28.719], [3.982, 1.349, 30.949], [6.156, 2.963, 31.029], [6.022, 4.156, 28.885], [3.969, 5.469, 24.818], [3.947, 6.83, 26.856], [5.999, 8.124, 26.681], [6.036, 9.675, 24.822], [3.992, 5.528, 28.96], [3.956, 6.882, 31.074], [5.984, 8.28, 31.24], [6.031, 9.63, 28.895]]}, "run_times": ["r²SCAN+rVV10 relaxation of a strained layer in VASP, 2 runs (32 atoms): 1,217 to 3,894 s each on 16 vCPUs (AMD EPYC, Intel Xeon).", "r²SCAN and HSE06 levels of a strained layer in VASP, 2 runs (32 atoms): 624 to 1,007 s each on 16 vCPUs (AMD EPYC).", "r²SCAN levels of a strained layer, without and with spin–orbit coupling, in VASP, 2 runs (32 atoms): 298 to 539 s each on 16 vCPUs (AMD EPYC, Intel Xeon).", "r²SCAN relaxation of the superlattice in VASP (128 atoms): 2,541 s on 60 vCPUs (AMD EPYC)."]}